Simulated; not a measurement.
{"molecule": "SnMe3(OCH2CF3)", "what": "The cross section and rate for the ionisation of trimethyl(2,2,2-trifluoroethoxo)tin by electrons, with its polarisability, in the gas", "formula": "C5H11F3OSn", "ligands": {"Me": "methyl", "OCH2CF3": "2,2,2-trifluoroethoxo"}, "about": "Each species is calculated as one molecule in vacuum, in its lowest form found. Molecules are chosen to fill series, and some have never been made.", "series": ["The ions of MMe3(OCH2CF3), in the gas", "The ions of SnMe3X, in the gas"], "method": {"structure": "The lowest form found of the neutral, a singlet, from starts that the learned potential OrbMol-v2 proposed. It was relaxed in ωB97X-D3(BJ), in PySCF.", "cross_section": "The binary-encounter-Bethe (BEB) model of Kim and Rudd (Phys. Rev. A 50, 3954), a formula with no fitted constant, on the binding and kinetic energies of Hartree–Fock orbitals from PySCF 2.15.1. Those are in def2-TZVP. The level with the largest share (75%) of the orbital that ωB97X-D3(BJ)'s ion lacks is moved to ωB97M-V's vertical ionisation energy, as is any that lies above that, and the others keep Hartree–Fock's energies, which are often too deep. The rates depend strongly on those levels, so they're rougher than the peak. It's the total over all the ions that a collision gives, but leaves out excitation followed by autoionisation. Orbitals of like energies are listed together. Atoms beyond Ne have that basis uncontracted, and SBKJC core potentials, after Huo and Kim (Chem. Phys. Lett. 319, 576). Ionisation from those cores is left out.", "on_G₀W₀'s_levels": "The same sum, on ωB97X-D3(BJ)'s orbitals in that basis, with their binding energies from PySCF's G₀W₀ (density-fitted, by analytic continuation), and with no level moved. Each estimates a band of the photoelectron spectrum, without spin–orbit coupling, though beyond about 20 eV a real band often breaks up into satellites. Levels that DFT puts deeper than 40 eV only keep DFT's energies, and are marked so. A level's make-up is Löwdin's, in the free atoms' orbitals.", "dipole_and_polarisability": "ωB97M-V without its VV10 term, in PySCF, with all electrons in x2c-TZVPPall and diffuse functions. The polarisability is the electronic part alone, from the dipole in small static fields."}, "checks_against_measurements": ["On 13 measured peak cross sections of main-group molecules (etchants, CO2 and halides of Si, Ga, Ge and Sn), BEB on Hartree–Fock's levels is off by a mean of 1.54 Å² (20.6%), and it misses the limits that were set beforehand (20% in values, 50% in their differences, and 85% of those with the right sign). Its mean signed error is -9.8%, and its largest is 3.71 Å². Its differences between related molecules are 38% off, and 10 of the 11 that are clearly not zero have the right sign. On those 13, BEB on G₀W₀'s levels is off by 22.7%, and misses the limits too. On 7 more (alcohols, oxides of nitrogen and C2H2), which are too few to judge, the two are off by 12.5% and 20.6%, or 16.1% and 19.5% with a rough value for SiMe4.", "The rates, and the cross sections away from the peak, aren't checked.", "On 240 measured photoelectron bands up to 20 eV, of 50 small closed-shell molecules with no metal (matched in order), G₀W₀ is off by a mean of 0.24 eV (1.6%) and at most 1.0 eV, which passes the limit of 3% that was set beforehand. On 58 measured first bands of closed shells, many with heavy atoms, G₀W₀ is off by a mean of 0.15 eV (1.3%) and at most 0.5 eV, which passes the limit of 3% that was set beforehand. Radicals' aren't checked.", "On 16 measured polarisabilities (of hydrides, halides, three metallocenes and OsO4), ωB97M-V is off by a mean of 0.31 Å³ (3.6%), which passes the limit of 6% that was set beforehand, as do its trends. It had no case like this one, so this counts as unchecked."], "vertical_ionisation_energy_eV": {"ωB97M-V": 9.64, "PBE0-D3(BJ)": 9.26, "r²SCAN-D4": 8.99, "B2GP-PLYP-D3(BJ)": 9.78}, "Hartree–Fock_orbitals_[binding_eV,kinetic_eV,electrons]": [[10.8, 32.5, 2, "moved to the ionisation energy"], [11.1, 28.3, 2], [12.2, 47.5, 2], [12.5, 53.7, 2], [14.8, 34.8, 2], [15.0, 26.2, 6], [15.3, 25.5, 4], [15.6, 27.3, 2], [16.2, 60.0, 2], [16.6, 44.9, 2], [17.5, 93.0, 2], [17.6, 72.1, 2], [17.9, 87.3, 2], [18.2, 61.8, 2], [19.2, 80.2, 4], [20.9, 60.2, 2], [22.1, 73.8, 4], [24.5, 65.3, 2], [25.2, 32.9, 4], [25.9, 30.7, 2], [27.9, 60.5, 2], [36.1, 68.0, 2], [44.2, 105.2, 4], [46.7, 91.4, 2], [305.9, 436.0, 8], [312.7, 436.5, 2], [558.7, 794.4, 2], [716.4, 1013.3, 6]], "BEB_cross_section_Å²": {"10 eV": 0.0505, "12 eV": 0.443, "15 eV": 1.52, "20 eV": 5.14, "30 eV": 11.5, "50 eV": 17.5, "70 eV": 19.3, "100 eV": 19.4, "200 eV": 16.2, "500 eV": 9.89, "1000 eV": 6.11}, "its_peak": {"eV": 86, "Å²": 19.6}, "BEB_rate_coefficient_for_Maxwellian_electrons_m³_per_s": {"kT = 2 eV": {"value": 2.8e-16, "with_the_methods'_highest_and_lowest_ionisation_energies": [2.7e-16, 3.6e-16]}, "kT = 3 eV": {"value": 2.5e-15, "with_the_methods'_highest_and_lowest_ionisation_energies": [2.5e-15, 2.9e-15]}, "kT = 5 eV": {"value": 1.9e-14, "with_the_methods'_highest_and_lowest_ionisation_energies": [1.9e-14, 2e-14]}, "kT = 10 eV": {"value": 1.1e-13, "with_the_methods'_highest_and_lowest_ionisation_energies": [1.1e-13, 1.2e-13]}}, "on_G₀W₀'s_levels": {"G₀W₀_levels_[binding_eV,kinetic_eV,electrons,make-up]": [[10.0, 48.1, 2, "43% O 2p, 40% C 2p"], [10.4, 40.9, 2, "46% C 2p, 33% O 2p"], [11.1, 40.2, 4, "40% C 2p, 32% O 2p"], [13.8, 46.0, 2, "41% C 2p, 20% O 2p"], [14.2, 31.2, 4, "55% C 2p, 34% H 1s"], [14.3, 36.2, 4, "52% C 2p, 30% H 1s"], [14.4, 44.4, 4, "44% C 2p, 24% F 2p"], [14.8, 41.9, 2, "41% C 2p, 20% H 1s"], [15.0, 81.7, 2, "80% F 2p"], [15.1, 65.4, 2, "57% F 2p, 23% C 2p"], [15.4, 71.3, 2, "68% F 2p"], [15.9, 62.1, 2, "51% F 2p, 24% C 2p"], [16.6, 77.4, 4, "84% F 2p"], [16.8, 40.7, 2, "34% C 2p, 20% O 2p"], [18.6, 53.8, 2, "36% F 2p, 29% C 2p"], [20.0, 74.6, 4, "70% F 2p"], [21.9, 68.7, 2, "45% F 2p"], [22.2, 33.8, 4, "52% C 2s, 38% H 1s"], [22.7, 31.7, 2, "50% C 2s, 35% H 1s"], [24.4, 60.9, 2, "31% C 2s, 20% C 2p"], [30.5, 67.8, 2, "60% O 2s"], [38.0, 105.6, 4, "82% F 2s"], [40.6, 89.6, 2, "68% F 2s, 20% C 2s"], [279.9, 435.5, 8, "99% C 1s", "DFT's"], [286.1, 435.9, 2, "100% C 1s", "DFT's"], [522.3, 793.9, 2, "100% O 1s", "DFT's"], [674.6, 1012.8, 6, "100% F 1s", "DFT's"]], "BEB_cross_section_Å²": {"10 eV": 9.56e-05, "12 eV": 0.539, "15 eV": 1.99, "20 eV": 6.35, "30 eV": 13.5, "50 eV": 20.0, "70 eV": 21.8, "100 eV": 21.9, "200 eV": 18.2, "500 eV": 11.1, "1000 eV": 6.81}, "its_peak": {"eV": 84, "Å²": 22.1}, "BEB_rate_coefficient_for_Maxwellian_electrons_m³_per_s": {"kT = 2 eV": 3.3e-16, "kT = 3 eV": 3.1e-15, "kT = 5 eV": 2.3e-14, "kT = 10 eV": 1.3e-13}, "agreement": "Its first level, at 10.00 eV, is 4% above ωB97M-V's vertical ionisation energy without its spin–orbit shift. Its peak is 13% above that on Hartree–Fock's levels, and its rate at kT = 3 eV is 22% above theirs."}, "in_ωB97M-V": {"dipole_moment_D": 3.08, "mean_polarisability_Å³": 16.0}, "atoms_in_ωB97X-D3(BJ)_Å": "Sn 0.000 0.000 0.000; C 1.757 -0.752 -0.918; H 2.633 -0.172 -0.600; H 1.658 -0.671 -2.011; H 1.910 -1.809 -0.656; C 0.188 0.431 2.073; H 1.067 1.064 2.260; H -0.711 0.945 2.443; H 0.306 -0.505 2.640; C -1.729 -1.129 -0.480; H -2.615 -0.687 -0.002; H -1.628 -2.171 -0.142; H -1.881 -1.126 -1.569; F 1.755 3.349 -1.815; C 1.380 3.324 -0.526; F 2.182 2.422 0.100; F 1.655 4.533 0.007; C -0.093 2.972 -0.346; O -0.413 1.740 -0.895; H -0.668 3.772 -0.846; H -0.293 3.047 0.741", "run_times": ["ωB97X-D3(BJ) relaxations of a neutral species, with its vibrations, and its single points in four functionals and with spin–orbit coupling, and its ions at that structure, its Hartree–Fock orbitals and its dipole in small fields, in PySCF (21 atoms): 1,043 s on 16 vCPUs (AMD EPYC).", "ωB97X-D3(BJ) single points of a neutral and its cation, with the neutral's Hartree–Fock orbitals and G0W0 levels, in PySCF (21 atoms): 147 s on 16 vCPUs (AMD EPYC)."]}